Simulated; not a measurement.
{"formula": "BaLaAlO4", "space_group": "P2_12_12_1", "property": "quasiparticle band gap", "method": {"name": "G₀W₀ from r²SCAN with the DFT code's correction for the incomplete basis and the self-energy's off-diagonal terms, without phonons or spin–orbit coupling, but for the values that name the coupling", "program": "The DFT code, with the basis correction and the off-diagonal terms from", "known_error": "In our tests on 3 compounds of La or Th, G₀W₀ from r²SCAN with the basis correction and the off-diagonal terms missed 3 measured band gaps by 0.4 eV on average (by 7% in the median) and by 0.6 at worst, and was always too wide. Spin–orbit coupling was included in those tests."}, "notes": ["For the gap with spin–orbit coupling, each band edge is moved as the coupling moves it in r²SCAN.", "Excitons absorb light below this gap: by some tens of meV in a covalent semiconductor, by up to several tenths of an eV in an oxide, and by 1 to 4 eV where molecular ions or separate groups, such as NO₂⁻ or VO₄³⁻, hold them.", "Coordinates of k are in the reciprocal axes of the conventional cell."], "caution": "Some of these results are doubtful; see the notes after them.", "values": {"band_gap_eV": 6.77, "gap_type": "direct, or nearly so", "valence_top_at": "near k = (0.12, 0, 0)", "conduction_bottom_at": "near k = (0.12, 0, 0)", "least_direct_gap_eV": 6.77, "numerical_error_eV": 0.26, "quasiparticle_weight_at_valence_top": 0.77, "quasiparticle_weight_at_conduction_bottom": 0.83, "gap_between_the_same_states_in_r²SCAN_eV": 5.04, "gap_between_the_same_states_with_bare_exchange_eV": 15.3, "band_gap_with_spin_orbit_eV": 6.76, "least_direct_gap_with_spin_orbit_eV": 6.76}, "structure": {"cell": {"a": 5.831, "b": 7.279, "c": 9.86}, "sites": [["Ba", "4a", 0.0126, 0.0859, 0.419], ["La", "4a", 0.0157, 0.2472, 0.8028], ["Al", "4a", 0.0174, 0.5271, 0.4161], ["O", "4a", 0.0053, 0.4154, 0.5753], ["O", "4a", 0.1177, 0.7496, 0.4492], ["O", "4a", 0.2414, 0.4359, 0.3159], ["O", "4a", 0.2409, 0.9874, 0.1726]], "relaxed_in": "r²SCAN", "starting_structure": "a calculated one from the Materials Project"}, "ground_state": {"method": "r²SCAN", "program": "dft", "energy_above_hull_meV_per_atom": 0, "band_gap_eV": 5.04, "magnetic_order": "none"}, "notes_on_the_results": {"notes": ["Other k-points, in another valley or along a flat band, lie so near an edge in energy that whether the gap is direct is too close to tell. Taken at face value, the valence band is 0.01 eV lower at the zone-boundary point k = (0.5, 0, 0.5) than at a point near k = (0.12, 0, 0), and the conduction band is 0.10 eV higher at a point near k = (0, 0.25, 0) than at a point near k = (0.12, 0, 0).", "In r²SCAN the valence-band top is at a point near k = (0.27, 0, 0.33), where G₀W₀'s band is too near its own top to tell which is higher.", "On 16 k-points, with the screening and the empty bands cut off at 100 eV, G₀W₀'s gap is an unconverged 6.59 eV between the two states that form the edges with the basis correction, but before the bands mix. Extrapolating the mesh, from 8 and 16 points, changes that by 0.00 eV. The DFT code's own correction for the incomplete basis, taken from two further runs on that finer mesh, one without it and one with it and with the program's own choice of bands and screening cutoff, changes it by +0.35 eV. The self-energy's off-diagonal terms, which let the bands mix, are from one more run on that mesh, with more bands, and change the gap by −0.18 eV. An edge lies between the mesh's points, where the correction is interpolated. The numerical error is about ±0.26 eV, mostly from the basis. The basis's share of that error isn't measured for this crystal, but is taken as 40% of the correction, and at least 0.25 eV. That of the mixing is taken as 1% of the gap.", "r²SCAN can mix the empty f levels of La with the d levels, which the off-diagonal terms can undo.", "The weights Z, the gaps between the same states and any remark on the bands' order are for the states before they mix.", "The compact f levels of La converge very slowly with the basis in GW, so where they form a band edge, the gap rests on the DFT code's correction for that basis, and may be off by a few tenths of an eV.", "Spin–orbit coupling changes r²SCAN's gap by under 0.02 eV.", "The quasiparticle equation is linearised, but for the off-diagonal terms' effect, which is the difference between its roots with and without them. The weights Z are from the runs without the basis correction.", "The DFT code gives the quasiparticle levels and their correction for the basis, and our own scripts extrapolate them in k-points and interpolate them onto a denser mesh of k-points."]}, "run_times": {"this_property": ["G₀W₀@r²SCAN quasiparticle energies with their ground state, 2 runs (28 atoms, 1,046 bands, 100 eV screening cutoff): 95 s (8 k-points) and 4.4 min (16 k-points) on 16 vCPUs (AMD EPYC).", "r²SCAN single point with band energies, 2 runs (28 atoms, 24 k-points): 16 s (bands at 2 k-points) and 16 s (bands at 3 k-points) on 4 vCPUs (AMD EPYC).", "G₀W₀@r²SCAN quasiparticle energies without the basis correction, with their ground state (28 atoms, 16 k-points, 1,046 bands, 100 eV screening cutoff): 8.1 min on 4 vCPUs (Intel Xeon).", "G₀W₀@r²SCAN quasiparticle energies with the basis correction, with their ground state (28 atoms, 16 k-points, 719 bands, 101 eV screening cutoff): 5.2 min on 4 vCPUs (Intel Xeon).", "G₀W₀@r²SCAN quasiparticle energies with the basis correction and off-diagonal terms, with their ground state (28 atoms, 16 k-points, 927 bands, 101 eV screening cutoff): 67 min on 4 vCPUs (Intel Xeon).", "r²SCAN+SOC single point with band energies (28 atoms, 24 k-points, with a search for the band edges over many further k-points): 43 s on 16 vCPUs (AMD EPYC).", "Together these used 7.2 vCPU-hours."]}}